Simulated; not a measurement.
{"formula": "BaCu2SnS4", "space_group": "P3_121", "property": "Seebeck coefficient against doping and temperature", "of": {"carriers": "holes"}, "method": {"name": "Boltzmann equation at a constant relaxation time, on HSE06's bands with spin–orbit coupling, as our own script fitted them to its levels and r²SCAN's", "program": "The DFT code and BoltzTraP2 26.3.1", "known_error": "In our tests on 16 doped crystals with gaps under 1 eV in r²SCAN, it missed 66 measured coefficients by 20 μV/K in the median, and nine in ten by under 70. Our checks add no k-points between the lines that a note describes, so a value can occasionally be off by several times what they show, above all where many bands cross near an edge, as in a supercell."}, "notes": ["Each mass is that of one parabolic band with as many holes and the same conductivity or Seebeck coefficient.", "The values without an axis are for grains of all orientations side by side.", "While one sign of carrier conducts, the coefficient depends on how the relaxation time changes with energy, and not on its length. The second set of values has scattering in proportion to the density of states, which in doped crystals missed measurements by more, nearly always falling short, and sometimes had the wrong sign.", "The highest power factor is sought among the dopings of 10¹⁷ to 10²¹ per cm³ that give the coefficient the carriers' own sign, and leave the Fermi level within 0.5 eV of the gap.", "Doping only moves the Fermi level in the static crystal's bands, which is crude at 10²¹ per cm³. Phonon drag and polarons are left out, and whether the crystal can be so doped or so heated isn't calculated.", "The remaining notes are on the crystal's structure and ground state.", "r²SCAN puts Cu's and Ag's filled d levels too high, so such a compound's gap is typically 0.6 to 1.1 eV too narrow, and can close."], "values": {"net_doping_per_cm3": [1e+18, 1e+19, 1e+20, 1e+21], "seebeck_coefficient_microvolt_per_K": {"300 K": [523, 327, 147, 50], "600 K": [620, 422, 232, 89], "900 K": [682, 484, 290, 124]}, "seebeck_coefficient_with_scattering_by_density_of_states_microvolt_per_K": {"300 K": [458, 267, 106, -2], "600 K": [555, 358, 168, 14], "900 K": [609, 411, 216, 44]}, "seebeck_coefficient_by_axis_microvolt_per_K": {"a": {"300 K": [523, 327, 146, 39], "600 K": [613, 415, 224, 81], "900 K": [673, 475, 280, 115]}, "c": {"300 K": [524, 330, 164, null], "600 K": [666, 469, null, null], "900 K": [null, null, null, null]}}, "conductivity_over_relaxation_time_1e18_per_ohm_m_s": {"300 K": [0.027, 0.27, 2.5, 17], "600 K": [0.022, 0.22, 2.1, 15], "900 K": [0.018, 0.18, 1.7, 13]}, "conductivity_over_relaxation_time_by_axis_1e18_per_ohm_m_s": {"a": {"300 K": [0.036, 0.36, 3.3, 20], "600 K": [0.029, 0.29, 2.8, 18], "900 K": [0.022, 0.22, 2.1, 15]}, "c": {"300 K": [0.0085, 0.083, 0.77, null], "600 K": [0.0086, 0.086, null, null], "900 K": [null, null, null, null]}}, "undoped_seebeck_coefficient_microvolt_per_K": {"900 K": -626}, "undoped_seebeck_coefficient_with_scattering_by_density_of_states_microvolt_per_K": {"900 K": -890}, "undoped_seebeck_coefficient_by_axis_microvolt_per_K": {"a": {"900 K": -558}, "c": {"900 K": -787}}, "undoped_conductivity_over_relaxation_time_1e18_per_ohm_m_s": {"900 K": 0.00024}, "undoped_conductivity_over_relaxation_time_by_axis_1e18_per_ohm_m_s": {"a": {"900 K": 0.00025}, "c": {"900 K": 0.00021}}, "undoped_carriers_of_each_sign_per_cm3": {"900 K": 2100000000000000.0}, "fermi_level_below_the_valence_band_top_eV": {"300 K": [-0.09, -0.03, 0.05, 0.23], "600 K": [-0.24, -0.12, 0.01, 0.2], "900 K": [-0.43, -0.25, -0.06, 0.17]}, "conductivity_mass_in_electron_masses": {"300 K": [1.1, 1.1, 1.1, 1.6], "600 K": [1.3, 1.3, 1.3, 1.8], "900 K": [1.6, 1.6, 1.6, 2.2]}, "seebeck_mass_in_electron_masses": {"300 K": [1.3, 1.3, 1.3, 1.7], "600 K": [1.3, 1.3, 1.4, 1.6], "900 K": [1.4, 1.4, 1.5, 1.6]}, "highest_power_factor_over_relaxation_time_1e10_W_per_m_K2_s": {"300 K": 5.4, "600 K": 14, "900 K": 21}, "doping_at_that_power_factor_per_cm3": {"300 K": 1e+20, "600 K": 4e+20, "900 K": 6e+20}, "seebeck_coefficient_at_that_power_factor_microvolt_per_K": {"300 K": 150, "600 K": 140, "900 K": 160}, "gap_of_these_bands_eV": 1.6}, "structure": {"cell": {"a": 6.389, "c": 15.718}, "sites": [["Ba", "3a", 0.4261, 0, "1/3"], ["Cu", "6c", 0.0635, 0.4321, 0.4214], ["Sn", "3b", 0.2945, 0, "5/6"], ["S", "6c", 0.0601, 0.5582, 0.0469], ["S", "6c", 0.1124, 0.7653, 0.502]], "relaxed_in": "r²SCAN", "starting_structure": "a calculated one from the Materials Project"}, "ground_state": {"method": "r²SCAN", "program": "dft", "energy_above_hull_meV_per_atom": 0, "magnetic_order": "none"}, "notes_on_the_results": {"notes": ["The bands are r²SCAN's, corrected by a fit to HSE06's own levels at 33 k-points. Near the edges the fit misses a point that is left out of it by about 3 meV, on average.", "The bands have a gap of 1.60 eV, against a gap of 0.74 eV in r²SCAN with spin–orbit coupling.", "The sums count the calculated bands' states within 1.2 eV of the band edges, with BoltzTraP2's limit on the Fermi function's argument (fd._FD_XMAX) set to 60. For the second set, our script finds the mean squared velocity at each energy in bins of 0.005 meV, on up to eight randomly shifted k-meshes.", "BoltzTraP2 interpolated the bands from 198 k-points that symmetry leaves distinct, and misses further points near the edges by about 1 meV. The crystal's lattice planes lie up to 15.7 Å apart, so each k-point near a band edge was put on a line of 16 across the zone, at right angles to those planes. As a check, the sums were repeated with lines of half as many, and with a Fourier series that is smoother from one line to the next, each time with other random shifts. That changes the given tables of Seebeck coefficients and conductivities by 5% or less, with a coefficient's size taken as at least 86 μV/K and at most 500. Any that it changes by over 5%, or doesn't give, is null, as is an axis's coefficient wherever its conductivity is. So is any mass or power factor that rests on one, or itself changes by over 10%, or whose best doping isn't settled.", "The undoped values hang on the gap, and the coefficient above all on the assumption that electrons and holes have the same relaxation time. At 900 K they hold only for a perfect crystal, since a real one's defects can outnumber so few carriers. At 300 and 600 K so few carriers cross the gap that they aren't given."]}, "run_times": {"this_property": ["r²SCAN+SOC single point with band energies, 7 runs (24 atoms, 50 k-points): from 31 s (bands at 3 k-points) to 88 s (bands at 37 k-points) on 16 vCPUs (AMD EPYC), summing to 5.9 min.", "Gaussian-process model of a hybrid's correction to the bands, 3 runs: 1 to 2 s each on 4 vCPUs (AMD EPYC), summing to 5 s.", "HSE06+SOC single point with band energies, 5 runs (24 atoms, 9 k-points, bands at 6 k-points, light settings): 4.5 to 5.0 min each on 32 vCPUs (AMD EPYC), summing to 24 min.", "r²SCAN+SOC single point with band energies, 3 runs (24 atoms, 50 k-points, bands at 51 k-points): 5.3 to 6.1 min each on 16 vCPUs (Intel Xeon), summing to 17 min.", "BoltzTraP2, band interpolation and Boltzmann transport, 3 runs (24 atoms, 28 bands): from 15 s (102 irreducible k-points) to 20 s (198 irreducible k-points) on 4 vCPUs (Intel Xeon), summing to 55 s.", "Together these used 19 vCPU-hours."]}}